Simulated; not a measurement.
{"formula": "Na2Mg2F7", "space_group": "Fd-3m", "property": "electric field gradients and quadrupole couplings", "method": {"name": "r²SCAN", "program": "dft", "known_error": "In our tests on 74 crystals, none a known magnet or with a U, 83 quadrupole couplings lay typically 10% from the measured ones, but small ones can be far off, and in four salts with nearly degenerate d orbitals Fe's Mössbauer splittings were mostly 1.6 to 3 times too large."}, "notes": ["The gradients are for atoms at rest. Vzz is the tensor's principal value of largest size. A coupling is the size of eQVzz/h, for the isotope's tabulated quadrupole moment Q (Stone, IAEA, INDC(NDS)-0833, 2021). A site's number counts its element's sites in the structure's order.", "The gradients are those of the magnetic state, whose order, uneven filling of the orbitals or slight distortion can give a site a gradient or an asymmetry that the structure's symmetry forbids. Where it makes a site's atoms differ, the largest is given. An NQR line leaves out the hyperfine field of that order, which would split it.", "The remaining notes are on the crystal's structure and ground state.", "r²SCAN can give a metal moments that are too large, or that the real one lacks, and can choose the wrong order."], "caution": "Some of these results are doubtful; see the notes after them.", "structure": {"origin_choice": 2, "cell": {"a": 10.258}, "sites": [["Na", "16c", 0, 0, 0], ["Mg", "16d", 0.5, 0.5, 0.5], ["F", "8a", 0.125, 0.125, 0.125], ["F", "48f", 0.4266, 0.125, 0.125]], "relaxed_in": "r²SCAN", "starting_structure": "a calculated one from the Alexandria database"}, "values": {"sites": {"Na": {"Vzz_1e21_V_per_m2": -1.43, "asymmetry": 0.0, "Vzz_axis": "along ⟨111⟩ (towards a neighbouring F)", "isotope": "23Na", "quadrupole_coupling_size_MHz": 3.6, "highest_NQR_line_MHz": 1.8}, "Mg": {"Vzz_1e21_V_per_m2": 0.66, "asymmetry": 0.0, "isotope": "25Mg", "quadrupole_coupling_size_MHz": 3.17, "highest_NQR_line_MHz": 0.951}, "F1": {"Vzz_1e21_V_per_m2": 0.0}, "F2": {"Vzz_1e21_V_per_m2": 2.97, "asymmetry": 0.87}}}, "ground_state": {"method": "r²SCAN", "program": "dft", "energy_above_hull_meV_per_atom": 88, "magnetic_order": "ferromagnetic", "kind_of_order_is_decided_in_this_method": false}, "notes_on_the_results": {"notes": ["Among the atoms of Na, Vzz lies along 4 different directions.", "At Mg and F2, a coarser mesh of k-points may change the gradient by up to a quarter, or by 0.04 × 10²¹ V/m² where it is small.", "Where the asymmetry is near 1, Vzz's sign and axis say little.", "The remaining notes are on the crystal's structure and ground state.", "The magnetic order is undecided, since the lowest states are too close to rank with confidence.", "The ground state's Fermi level lies less than 0.1 eV below a gap of about 7.9 eV, with 2 holes between them for every 22 atoms. The crystal's carriers and moments are those of holes in its anions' p bands. A functional without exact exchange spreads such holes too far, and so can a hybrid on the same symmetric structure. A real crystal would probably trap them, on single anions or in bonds between two, and not be a magnetic metal."]}, "run_times": {"this_property": ["r²SCAN single point with electric field gradients, 2 runs (22 atoms, spin-polarised): 18 s (7×7×7 k-mesh) and 41 s (9×9×9 k-mesh) on 16 vCPUs (Intel Xeon)."]}}